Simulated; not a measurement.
{"formula": "Cu3TaSe4", "space_group": "P-43m", "property": "second-order optical susceptibility", "method": {"name": "r²SCAN perturbation theory to third order, for the electrons at low frequency with the ions held", "program": "The DFT code, with our own scripts for the figures over directions", "known_error": "In our tests on 17 crystals with gaps over 1.5 eV in r²SCAN, a main entry was typically 15% from the one measured with infrared light and at worst 3 times it, in NaNO₂, and small entries were far rougher."}, "notes": ["The response has local fields but no excitons, and keeps r²SCAN's own gap, which is about 1.8 eV on its k-mesh, though a mesh can miss the band edges.", "d is half of χ⁽²⁾, in Voigt's notation with x, y and z along a, b and c. Symmetry, and Kleinman's at low frequency, gives the entries that aren't listed, and all change sign in the inverted crystal.", "A powder's d is Kurtz and Perry's root mean square over orientations, which ignores phase matching. The largest d is a size, without its sign.", "Miller's ratio is the powder's d over the cube of the mean linear susceptibility.", "Copper's filled 3d levels lie too high in r²SCAN, which often makes the gap far too narrow, so the electrons' response may be several times too large.", "A direction in square brackets is a lattice vector's.", "The values leave out spin–orbit coupling.", "The remaining notes are on the crystal's structure and ground state.", "r²SCAN puts Cu's and Ag's filled d levels too high, so such a compound's gap is typically 0.6 to 1.1 eV too narrow, and can close."], "values": {"powder_d_pm_per_V": 7.35, "largest_d_with_pump_and_harmonic_polarised_alike_pm_per_V": 10.0, "light_polarised_for_that_d": "along [111]", "d_pm_per_V": {"d14": -8.69}, "refractive_index": 2.562, "miller_ratio_pm_per_V": 0.043}, "structure": {"cell": {"a": 5.669}, "sites": [["Cu", "3c", 0, 0.5, 0.5], ["Ta", "1b", 0.5, 0.5, 0.5], ["Se", "4e", 0.2513, 0.2513, 0.2513]], "relaxed_in": "r²SCAN", "starting_structure": "a calculated one from the Materials Project"}, "ground_state": {"method": "r²SCAN", "program": "dft", "energy_above_hull_meV_per_atom": 0, "magnetic_order": "none"}, "run_times": {"this_property": ["r²SCAN DFPT Raman tensors and χ⁽²⁾ with their ground state (8 atoms, 4×4×4 k-mesh, further k-points of its own for the field's response): 30 s on 16 vCPUs (AMD EPYC)."]}}